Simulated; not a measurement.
{"formula": "V4Rh5Sb5", "space_group": "I-4", "property": "Mössbauer parameters", "of": {"nucleus": "121Sb"}, "method": {"name": "r²SCAN", "program": "dft", "known_error": "In our tests its isomer shifts missed 16 measured ones by 0.5 mm/s on average, and its quadrupole couplings missed 83 measured ones of various elements, three of them Sb's, by 10% in the median."}, "notes": ["The parameters are for atoms at rest. Velocities are for the γ ray of 37.13 keV. The coupling is eQVzz, for the ground level's tabulated quadrupole moment Q of −543 mb (Stone, IAEA, INDC(NDS)-0833, 2021). A site's number counts its element's sites in the structure's order.", "The isomer shift is against InSb, from the density at the nucleus by a straight line that is fitted to the measured shifts of 16 sites. In our tests that line put InSb itself at +0.47 mm/s, and not at zero. How well it ranks similar crystals hasn't been tested.", "Spin–orbit coupling is left out, which can move the gradients at and beside Sb. In our tests it moved some heavy elements' by next to nothing, and Bi's in Bi₂Se₃ by over half."], "caution": "The crystal's structure or ground state is in some doubt; see the notes after the results.", "structure": {"cell": {"a": 9.46, "c": 6.021}, "sites": [["V", "8g", 0.0984, 0.2001, 0.2566], ["Rh", "2a", 0, 0, 0], ["Rh", "8g", 0.1078, 0.7155, 0.4729], ["Sb", "2c", 0, 0.5, 0.25], ["Sb", "8g", 0.0868, 0.2163, 0.7618]], "relaxed_in": "r²SCAN", "starting_structure": "a calculated one from the Open Quantum Materials Database"}, "values": {"sites": {"Sb1": {"isomer_shift_mm_per_s": 1.87, "quadrupole_coupling_mm_per_s": -2.45, "Vzz_1e21_V_per_m2": 5.59, "asymmetry": 0, "Vzz_axis": "along c"}, "Sb2": {"isomer_shift_mm_per_s": 2.04, "quadrupole_coupling_mm_per_s": 2.91, "Vzz_1e21_V_per_m2": -6.63, "asymmetry": 0.4, "Vzz_axis": "at 86° to its shortest bond (to Rh)"}}, "mean_isomer_shift_mm_per_s": 2.0}, "ground_state": {"method": "r²SCAN", "program": "dft", "energy_above_hull_meV_per_atom": 0, "magnetic_order": "none"}, "notes_on_the_results": {"notes": ["By Löwdin's projections, Sb1's valence shell holds 1.59 s and 3.62 p electrons, of which the p orbital along the axis of Vzz holds 1.17 electrons, and the two across it 1.22 each on average; Sb2's valence shell holds 1.57 s and 3.58 p electrons, of which the p orbital along the axis of Vzz holds 1.24 electrons, and the two across it 1.17 each on average. These counts move charge from anions to cations, so they compare only between sites with like neighbours, and to about 0.03 electron. In our tests an imbalance of under 0.2 electron followed the gradient poorly. In a few test crystals an s electron was worth about −19 mm/s of shift, and a p electron +1.", "The remaining notes are on the crystal's structure and ground state.", "Without spin–orbit coupling, a narrow gap in r²SCAN of a compound of Sb, Te, Hg or Tl can be too wide as well as too narrow."]}, "run_times": {"this_property": ["r²SCAN single point with electric field gradients (14 atoms, 160 k-points): 49 s on 4 vCPUs (Intel Xeon).", "r²SCAN single point (14 atoms, 160 k-points): 58 s on 4 vCPUs (Intel Xeon).", "Together these used 7.1 vCPU-minutes."]}}